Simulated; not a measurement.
{"formula": "CoInTiS3", "space_group": "P2_1/m", "property": "infrared spectrum", "method": {"name": "r²SCAN, from the harmonic vibrations at Γ and the Born charges, with those charges from Berry phases, and with the electronic permittivity in PBEsol+U (U = 3.32 eV on Co)", "program": "dft", "known_error": "In our tests of r²SCAN on 200 measured infrared and Raman lines of 41 crystals, half of the frequencies were within 1.6% and nine in ten within 7%, soft ones worst, but no intensity was compared with a measurement; none of those tests was on a magnet."}, "notes": ["By symmetry, the optical modes are 12Ag + 6Bg, seen in Raman spectra alone; and 5Au + 10Bu, seen in infrared spectra alone.", "Only a few kinds of bond are examined in naming a mode's motion, so it may also stretch others.", "The lines are at their harmonic, transverse frequencies. Stability away from Γ wasn't calculated. Intensities are areas, averaged over directions and for a mole of the formula as it's written. A relative one has the largest as 100, and is null where symmetry forbids the line. Brackets give the direction of the field that is absorbed. Only the main shares of the kinetic energy are given.", "The remaining notes are on the crystal's structure and ground state.", "A non-collinear magnetic order, of which none was calculated, may be lower.", "r²SCAN's large moments can open a gap in a chalcogenide or pnictide of Fe, Co or Ni that is really a metal, as FeSe is, though a real gap may also be over twice as wide.", "r²SCAN can choose the wrong magnetic order, or give one to a crystal that really has none.", "r²SCAN puts the magnetic metals Cr, Fe and Co too low in energy beside many of their compounds, so this crystal's energy above the hull may be too high."], "caution": "Some of these results are doubtful; see the notes after them.", "structure": {"cell": {"a": 7.755, "b": 3.497, "c": 10.031, "beta": 115.28}, "sites": [["Co", "2e", 0.0627, 0.25, 0.1158], ["In", "2e", 0.3269, 0.25, 0.7814], ["Ti", "2e", 0.7115, 0.25, 0.6643], ["S", "2e", 0.0783, 0.25, 0.3425], ["S", "2e", 0.5457, 0.25, 0.3847], ["S", "2e", 0.7686, 0.25, 0.9173]], "relaxed_in": "r²SCAN", "starting_structure": "a calculated one from the Alexandria database"}, "values": {"infrared_active_lines": 15, "strongest_line_cm-1": 199, "its_intensity_km_per_mol": 838, "total_intensity_km_per_mol": 3280, "highest_polar_longitudinal_frequency_cm-1": 392, "lines": [{"frequency_cm-1": 31, "symmetry": "Bg", "relative_intensity": null, "raman_active": true, "kinetic_energy": "In 99%"}, {"frequency_cm-1": 37, "symmetry": "Ag", "relative_intensity": null, "raman_active": true, "kinetic_energy": "In 91%"}, {"frequency_cm-1": 39, "symmetry": "Au (∥ b)", "relative_intensity": 6, "raman_active": false, "kinetic_energy": "In 63%, S 15%"}, {"frequency_cm-1": 47, "symmetry": "Bu (⊥ b)", "relative_intensity": 5, "raman_active": false, "kinetic_energy": "In 63%, S 18%"}, {"frequency_cm-1": 63, "symmetry": "Ag", "relative_intensity": null, "raman_active": true, "kinetic_energy": "In 82%"}, {"frequency_cm-1": 80, "symmetry": "Bu (⊥ b)", "relative_intensity": 9, "raman_active": false, "kinetic_energy": "In 48%, Co 31%, S 21%"}, {"frequency_cm-1": 83, "symmetry": "Ag", "relative_intensity": null, "raman_active": true, "kinetic_energy": "Co 36%, S 31%, In 22%"}, {"frequency_cm-1": 96, "symmetry": "Bg", "relative_intensity": null, "raman_active": true, "kinetic_energy": "Co 38%, S 35%, Ti 27%"}, {"frequency_cm-1": 107, "symmetry": "Au (∥ b)", "relative_intensity": 0, "raman_active": false, "kinetic_energy": "S 46%, Co 37%, Ti 16%"}, {"frequency_cm-1": 112, "symmetry": "Bu (⊥ b)", "relative_intensity": 19, "raman_active": false, "kinetic_energy": "S 51%, Co 18%, In 16%"}, {"frequency_cm-1": 132, "symmetry": "Bg", "relative_intensity": null, "raman_active": true, "kinetic_energy": "S 38%, Co 33%, Ti 29%"}, {"frequency_cm-1": 140, "symmetry": "Ag", "relative_intensity": null, "raman_active": true, "kinetic_energy": "S 53%, Co 25%, Ti 19%"}, {"frequency_cm-1": 188, "symmetry": "Ag", "relative_intensity": null, "raman_active": true, "kinetic_energy": "Co 75%, S 17%"}, {"frequency_cm-1": 190, "symmetry": "Bu (⊥ b)", "relative_intensity": 2, "raman_active": false, "kinetic_energy": "S 43%, Co 39%, Ti 17%"}, {"frequency_cm-1": 199, "symmetry": "Au (∥ b)", "relative_intensity": 100, "raman_active": false, "kinetic_energy": "S 72%, Ti 28%"}, {"frequency_cm-1": 213, "symmetry": "Bg", "relative_intensity": null, "raman_active": true, "kinetic_energy": "S 84%, Ti 16%"}, {"frequency_cm-1": 217, "symmetry": "Ag", "relative_intensity": null, "raman_active": true, "kinetic_energy": "Ti 49%, S 42%"}, {"frequency_cm-1": 240, "symmetry": "Au (∥ b)", "relative_intensity": 78, "raman_active": false, "kinetic_energy": "S 67%, Ti 32%"}, {"frequency_cm-1": 246, "symmetry": "Bg", "relative_intensity": null, "raman_active": true, "kinetic_energy": "S 72%, Ti 27%"}, {"frequency_cm-1": 248, "symmetry": "Bu (⊥ b)", "relative_intensity": 8, "raman_active": false, "kinetic_energy": "S 90%"}, {"frequency_cm-1": 260, "symmetry": "Ag", "relative_intensity": null, "raman_active": true, "kinetic_energy": "S 90%"}, {"frequency_cm-1": 277, "symmetry": "Ag", "relative_intensity": null, "raman_active": true, "kinetic_energy": "S 98%"}, {"frequency_cm-1": 280, "symmetry": "Bg", "relative_intensity": null, "raman_active": true, "kinetic_energy": "S 71%, Co 28%", "motion": "stretches Co–S"}, {"frequency_cm-1": 287, "symmetry": "Au (∥ b)", "relative_intensity": 2, "raman_active": false, "kinetic_energy": "S 69%, Co 29%", "motion": "stretches Co–S"}, {"frequency_cm-1": 289, "symmetry": "Bu (⊥ b)", "relative_intensity": 46, "raman_active": false, "kinetic_energy": "S 61%, Ti 25%", "motion": "stretches Co–S"}, {"frequency_cm-1": 297, "symmetry": "Bu (⊥ b)", "relative_intensity": 39, "raman_active": false, "kinetic_energy": "S 61%, Co 20%, Ti 19%", "motion": "stretches Co–S"}, {"frequency_cm-1": 308, "symmetry": "Ag", "relative_intensity": null, "raman_active": true, "kinetic_energy": "S 70%, Ti 30%"}, {"frequency_cm-1": 313, "symmetry": "Ag", "relative_intensity": null, "raman_active": true, "kinetic_energy": "S 63%, Ti 23%", "motion": "stretches Co–S"}, {"frequency_cm-1": 319, "symmetry": "Bu (⊥ b)", "relative_intensity": 23, "raman_active": false, "kinetic_energy": "S 76%, Ti 15%"}, {"frequency_cm-1": 337, "symmetry": "Bu (⊥ b)", "relative_intensity": 21, "raman_active": false, "kinetic_energy": "S 68%, Ti 18%", "motion": "stretches Co–S"}, {"frequency_cm-1": 344, "symmetry": "Ag", "relative_intensity": null, "raman_active": true, "kinetic_energy": "S 64%, Ti 25%", "motion": "stretches Co–S"}, {"frequency_cm-1": 372, "symmetry": "Ag", "relative_intensity": null, "raman_active": true, "kinetic_energy": "S 61%, Ti 24%", "motion": "stretches Co–S"}, {"frequency_cm-1": 377, "symmetry": "Bu (⊥ b)", "relative_intensity": 32, "raman_active": false, "kinetic_energy": "S 51%, Ti 42%"}]}, "ground_state": {"method": "r²SCAN", "program": "dft", "energy_above_hull_meV_per_atom": 73, "magnetic_order": "antiferromagnetic"}, "notes_on_the_results": {"notes": ["HSE06 gave no electronic permittivity. The response to a field didn't converge with the k-points of our usual mesh, and no finer one was run. So PBEsol stood in for HSE06, with a U of 3.32 eV on Co. In our tests PBEsol+U's value was 8 to 34% above HSE06's in seven magnets, and 81% in one with a narrow gap, so it doesn't compare well with another crystal's in HSE06.", "The Born charges, as means over directions and each element's atoms, are 0.00 for Co, 2.41 for In, 4.39 for Ti and −2.27 for S. A line's dipole needn't follow from the mean Born charges, since their principal values run from −0.81 to 0.71 for Co, from 1.13 to 3.79 for In, from 1.73 to 6.08 for Ti and from −3.82 to −0.57 for S.", "The remaining notes are on the crystal's structure and ground state.", "The crystal's relaxation moved far from the starting structure."]}, "run_times": {"this_property": ["r²SCAN finite-difference Γ-point phonons with their ground state (12 atoms, 160 k-points, spin-polarised): 20 min on 16 vCPUs (Intel Xeon).", "r²SCAN single point with Berry-phase polarisation, 25 runs (12 atoms, 220 k-points, spin-polarised): 15 to 89 s each on 16 vCPUs, summing to 19 min.", "HSE06 single point (12 atoms, 40 k-points, spin-polarised): 2.3 min on 16 vCPUs (Intel Xeon).", "HSE06 DFPT permittivity and Born charges with their ground state (12 atoms, 40 k-points, spin-polarised): 1.7 h on 32 vCPUs (Intel Xeon).", "PBEsol+U single point, 5 runs (12 atoms, spin-polarised): from 11 s (24 k-points, light settings) to 51 s (160 k-points) on 4 vCPUs (Intel Xeon), summing to 2.1 min.", "PBEsol+U search for the lowest filling of the orbitals, 2 runs (12 atoms, 15 k-points, spin-polarised, light settings): 17 to 34 s each on 4 vCPUs (Intel Xeon).", "PBEsol+U single point with band energies, 3 runs (12 atoms, 160 k-points, spin-polarised): from 34 s (bands at 19 k-points) to 79 s (bands at 166 k-points) on 16 vCPUs (Intel Xeon), summing to 2.7 min.", "PBEsol+U DFPT permittivity and Born charges with their ground state (12 atoms, 160 k-points, 390-point k-mesh for the density and further k-points of its own for the field's response, spin-polarised): 13 min on 16 vCPUs (Intel Xeon).", "Together these used 71 vCPU-hours."]}}